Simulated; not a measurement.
{"formula": "Cr2Co3Ir3", "space_group": "Pm", "property": "magnetic moments under pressure", "method": {"name": "r²SCAN, from cells of slightly less and more volume with the shape and atoms relaxed, at 0 K", "program": "dft", "known_error": "In our tests of r²SCAN on three strongly magnetic metals, the net moment's fall with pressure was within 12% of the measured one in two of them, but three times too small in YFe₂, and in 29 crystals whose d ln m/d ln V was 1 or more, another meta-GGA found no magnetic order in half, and typically differed by a factor of two in the rest."}, "notes": ["The values leave out spin–orbit coupling.", "The remaining notes are on the crystal's structure and ground state.", "r²SCAN puts the magnetic metals Cr, Fe and Co too low in energy beside many of their compounds, so one that has been made can seem unstable, most of all where that element is among its competing phases.", "r²SCAN can give a metal moments that are too large, or that the real one lacks, and can choose the wrong order."], "structure": {"cell": {"a": 5.246, "b": 4.211, "c": 5.235, "beta": 118.4}, "sites": [["Cr", "1a", 0, 0, 0], ["Cr", "1b", 0.3253, 0.5, 0.6776], ["Co", "1a", 0.4977, 0, 0.5055], ["Co", "1a", 0.5076, 0, 1.0102], ["Co", "1b", 0.8184, 0.5, 0.1672], ["Ir", "1a", -0.0032, 0, 0.4917], ["Ir", "1b", 0.3285, 0.5, 0.1749], ["Ir", "1b", 0.8146, 0.5, 0.6714]], "relaxed_in": "r²SCAN", "starting_structure": "a calculated one from the Open Quantum Materials Database"}, "values": {"log_moment_slope_with_log_volume": 1.64, "hydrostatic_bulk_modulus_GPa": 212}, "ground_state": {"method": "r²SCAN", "program": "dft", "energy_above_hull_meV_per_atom": 64, "magnetic_order": "ferrimagnetic"}, "notes_on_the_results": {"notes": ["With 2% less and more volume (steps of 0.02 in ln V), and the shape and atoms relaxed, in the same magnetic order, the pressure changes by +4.41 and −4.06 GPa, which is a bulk modulus of 212 GPa. Each 1% of volume changes a by 0.31%, b by 0.34% and c by 0.31%, and the angles too.", "The integral of the spin density's size, which is 1.69 μB per atom, changes by −3.43% when squeezed and by +3.11% when stretched, so d ln m/d ln V is 1.64. The net moment changes by +0.032 and −0.029 μB per formula unit."]}, "run_times": {"this_property": ["r²SCAN relaxation in a fixed cell, 9 runs (8 atoms, 900 k-points, spin-polarised): from 35 s (2 steps) to 2.6 min (3 steps) on 16 vCPUs, summing to 13 min."]}}